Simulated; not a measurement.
{"formula": "Y3AlGe3", "space_group": "Cmcm", "property": "relaxed structure and formation energy", "method": {"name": "r²SCAN", "program": "dft", "known_error": "On alloys and other crystals with few anions or none in our tests, it missed measured formation enthalpies by 0.05 eV per atom and volumes by 1.5% on average. Its competing phases and elements may have used any of our builds. Put on one zero, their energies agreed within 0.13 meV per atom in nine of ten, but about one magnetic run in fifty ended in another state."}, "notes": ["A learned potential took the relaxation's first steps, and DFT finished it. No distortion of lower symmetry was looked for, except any that an order of spins or orbitals brings, so the crystal may be unstable against one.", "The hull is built from a list of measured and predicted phases of these elements, in the same method. Most of those were relaxed by a learned potential and then loosely by DFT, which in a few left the potential's cell as it was.", "In our tests the cohesive energies of 22 transition metals missed by 0.4 eV per atom on average, and a compound carries its elements' errors in proportion.", "The states at the Fermi level are averaged over about 0.1 eV.", "A label such as Y1 counts that element's sites, in the structure's order.", "The formation energy is relative to hcp Y (ferromagnetic in r²SCAN, unlike the real metal; the moments lower that metal by about 40 meV per Y atom), fcc Al and diamond Ge.", "Our list of phases has no other structure of this formula, so none was compared."], "values": {"formation_energy_eV_per_atom": -0.863, "energy_above_hull_meV_per_atom": 6, "cohesive_energy_eV_per_atom": 4.8, "band_gap_eV": 0.0, "states_at_fermi_level_per_eV_per_atom": 0.48, "unenhanced_sommerfeld_coefficient_mJ_per_K2_per_mol_of_atoms": 1.13, "density_g_per_cm3": 5.6, "volume_Å3_per_atom": 21.68, "magnetic_order": "none", "dimensions_of_bonding": 3, "is_polar": false, "nearest_neighbours_Å": {"Ge–Ge": 2.61, "Al–Ge": 2.68, "Y–Ge": 2.91}, "neighbours": {"Y1": "7 Ge (1 at 2.91, 4 at 3.01 and 2 at 3.18 Å), 2 Al at 3.45 Å and 6 Y (2 at 3.65 and 4 at 3.72 Å)", "Y2": "6 Ge at 2.99 to 3.07 Å, 3 Al (2 at 3.26 and 1 at 3.50 Å) and 5 Y (2 at 3.63, 1 at 3.65 and 2 at 3.72 Å)", "Al": "4 Ge at 2.68 Å and 8 Y (4 at 3.26, 2 at 3.45 and 2 at 3.50 Å)", "Ge1": "2 Ge at 2.61 Å (103° apart) and 7 Y (1 at 2.91, 4 at 2.99 and 2 at 3.18 Å)", "Ge2": "1 Ge at 2.61 Å, 2 Al at 2.68 Å and 6 Y (3 at 3.01, 2 at 3.06 and 1 at 3.07 Å)"}, "lowest_mixture_of_other_formulas": [{"formula": "YGe", "space_group": "Cmcm", "share_of_atoms": 0.571, "formation_energy_eV_per_atom": -0.977, "structure_is_from": "the Materials Project"}, {"formula": "YAlGe", "space_group": "Cmcm", "share_of_atoms": 0.429, "formation_energy_eV_per_atom": -0.724, "structure_is_from": "the Materials Project"}], "energy_above_that_mixture_meV_per_atom": 6}, "structure": {"cell": {"a": 4.147, "b": 10.627, "c": 13.772}, "sites": [["Y", "4c", 0, 0.0183, 0.25], ["Y", "8f", 0, 0.3024, 0.1005], ["Al", "4a", 0, 0, 0], ["Ge", "4c", 0, 0.7447, 0.25], ["Ge", "8f", 0, 0.4091, 0.602]], "relaxed_in": "r²SCAN", "before_relaxation": {"source": "a guess, made by putting other elements into another crystal's structure, and relaxing or resizing it with learned potentials", "space_group": "Cmcm", "cell": {"a": 4.167, "b": 10.597, "c": 13.738}, "sites": [["Y", "4c", 0, 0.0132, 0.25], ["Y", "8f", 0, 0.2964, 0.1004], ["Al", "4a", 0, 0, 0], ["Ge", "4c", 0, 0.7403, 0.25], ["Ge", "8f", 0, 0.412, 0.6019]]}}, "notes_on_the_results": {"notes": ["The relaxed crystal is itself among the listed phases, one built by analogy with a form of Er₃AlGe₃.", "No lower state came from starting with parallel or opposed spins."]}, "run_times": {"relaxation_and_ground_state": ["The learned potential PET-MAD, first guess at the structure, which DFT may not use (14 atoms): 12 s on 4 vCPUs (AMD EPYC).", "r²SCAN single point, 2 runs (14 atoms): 15 s (120 k-points, light settings) and 29 s (40 k-points, spin-polarised) on 4 vCPUs (AMD EPYC).", "r²SCAN single point, 9 runs: from 6 s (14 atoms, 120 k-points, spin-polarised, light settings) to 19 s (28 atoms, 60 k-points, spin-polarised, light settings) on 16 vCPUs (AMD EPYC), summing to 1.9 min.", "r²SCAN relaxation (14 atoms, 180 k-points, 5 steps): 15 s on 16 vCPUs (AMD EPYC).", "r²SCAN single point with band energies (14 atoms, 180 k-points, bands at 147 k-points): 18 s on 16 vCPUs (AMD EPYC).", "Together these used 42 vCPU-minutes."]}}